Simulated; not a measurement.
{"formula": "Cs2ZrBr4F2", "space_group": "C2/m", "property": "refractive index and optical absorption", "method": {"name": "r²SCAN+rVV10 by independent particles, moved to HSE06's gap, without excitons, local fields, phonons or spin–orbit coupling", "program": "dft", "known_error": "In our tests on 54 crystals with direct gaps over 1.2 eV, it missed the refractive index measured below the gap by 3% on average, while Abbe numbers were about a quarter too high, and absorption near the edge was often only half the measured."}, "notes": ["The onsets rest on HSE06's gap, which is too narrow in such halides, and leave out excitons, which lower a real edge and so take back part of that error. In our tests on five, that gap lay from 1.5 eV under the measured edge of absorption to 0.3 above it.", "Coordinates of k are in the reciprocal axes of the conventional cell.", "The remaining notes are on the crystal's structure and ground state.", "The gap of a halide in r²SCAN+rVV10 is typically 25 to 35% too narrow, by our tests."], "values": {"refractive_index_at_long_wavelengths": 1.78, "electronic_permittivity": 3.18, "refractive_index_at_589_nm": 1.82, "refractive_index_at_589_nm_by_polarisation": {"at 51° from c": 1.71, "at 38° from a": 1.88, "along b": 1.88}, "birefringence_at_long_wavelengths": 0.145, "birefringence_at_589_nm": 0.174, "abbe_number": 26, "onset_of_direct_absorption_at_1_per_μm_eV": 4.32, "onset_above_band_gap_eV": 0.17, "onset_of_direct_absorption_at_10_per_μm_eV": 4.45, "direct_absorption_at_589_nm_per_μm": 0, "efficiency_of_an_ideal_solar_cell_0.5_μm_thick_by_direct_absorption_percent": 0.0}, "structure": {"cell": {"a": 12.199, "b": 7.651, "c": 6.069, "beta": 103.2}, "sites": [["Cs", "4i", 0.3277, 0, 0.6636], ["Zr", "2a", 0, 0, 0], ["Br", "8j", 0.0969, 0.2476, 0.8036], ["F", "4i", 0.1319, 0, 0.2588]], "relaxed_in": "r²SCAN+rVV10", "starting_structure": "a calculated one from the Alexandria database"}, "ground_state": {"method": "r²SCAN+rVV10", "program": "dft", "energy_above_hull_meV_per_atom": 55, "magnetic_order": "none"}, "notes_on_the_results": {"notes": ["Every transition is moved up by 0.80 eV, which makes the least direct gap 4.19 eV, as in HSE06. The band gap in HSE06 is 4.15 eV, and without phonons nothing is absorbed between the two.", "The transition across r²SCAN+rVV10's least direct gap, at the zone-boundary point k = (0, 0, 0.5), is weak: its Kane energy 2|p|²/m is 0.03 eV, as a mean over polarisations. The first transition at that point whose mean Kane energy is 1 eV or more lies 0.31 eV higher.", "Some polarisation reaches 1 per μm at 4.23 eV, and at 5.44 eV all of them do, a spread of 1.21 eV. The first polarisation lies along b and the last at 51° from a, 90° apart. In between, the strongest absorption falls back to 1.9 per μm, at 4.36 eV.", "Up to 11 eV, the mean ε₂, smoothed by 0.1 eV, has 5 peaks, of which the lowest in energy and the most prominent are 2.1 at 5.0 eV, 2.6 at 6.8 eV, 2.9 at 7.7 eV and 4.6 at 8.5 eV."]}, "run_times": {"this_property": ["HSE06 single point with band energies (9 atoms, 3×3×3 k-mesh, bands at 6 k-points): 16 s on 16 vCPUs (Intel Xeon).", "r²SCAN+rVV10 single point with independent-particle optics (9 atoms, 64 k-points, 90 bands, k·p interpolation between the k-points): 55 s on 4 vCPUs (Intel Xeon).", "r²SCAN+rVV10 single point with independent-particle optics (9 atoms, 64 k-points, 1 k-point for the optics, 26 empty bands): 33 s on 4 vCPUs (Intel Xeon).", "Together these used 10 vCPU-minutes."]}}